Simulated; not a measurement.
{"formula": "Ca2Rh5GaB2", "space_group": "P4/mbm", "property": "Bader charges", "method": {"name": "r²SCAN, with Bader's analysis of the density", "program": "our DFT code", "known_error": "In our tests on over 100 crystals, our DFT code's and VASP's mean charges of an element differed by 0.01 e in the median, and by about 0.3 e at most, in perchlorates, where our DFT code's match a calculation with all the electrons."}, "notes": ["Sites are numbered by element in the order of the structure's list, and are given only where an element's atoms differ by 0.05 e or more.", "A Bader charge is not an oxidation state: in a salt it's usually smaller, and in an alloy it also counts how the atoms share the space.", "Our own script averages the atoms' charges, and gives any maximum of the density on a bond between two like atoms of a non-metal or metalloid to those atoms.", "Electrons between the atoms, as in an electride, count as an atom's unless the density has a maximum there."], "structure": {"cell": {"a": 9.619, "c": 2.984}, "sites": [["Ca", "4g", 0.1765, 0.6765, 0], ["Rh", "2c", 0, 0.5, 0.5], ["Rh", "8j", 0.0687, 0.2194, 0.5], ["Ga", "2a", 0, 0, 0], ["B", "4g", 0.3764, 0.8764, 0]], "relaxed_in": "r²SCAN", "starting_structure": "a calculated one from the Alexandria database"}, "values": {"mean_charges_e": {"Ca": 1.3, "Rh": -0.55, "Ga": 0.32, "B": -0.09}, "charges_of_unlike_sites_e": {"Rh1": -0.42, "Rh2": -0.58}, "mean_basin_volumes_Å3": {"Ca": 11.1, "Rh": 17.4, "Ga": 13.3, "B": 7.7}}, "ground_state": {"method": "r²SCAN", "program": "our DFT code", "energy_above_hull_meV_per_atom": 3, "magnetic_order": "none"}, "run_times": {"this_property": ["Our DFT code, r²SCAN single point with Bader charges (20 atoms, 324 k-points): 30 s on 16 vCPUs (Intel Xeon)."]}}